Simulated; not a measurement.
{"material": "Fm-3m PtIn₂(111) on P6/mmm TiB₂(0001)", "family": "joints between two conductors", "design": {"substrate": "TiB2", "film": "PtIn2", "fit": 1}, "method": "One abrupt interface between two stoichiometric slabs in vacuum, at 0 K, with the film strained to the substrate. Indices are on the axes of each space group's standard setting. Each crystal was relaxed beforehand in r²SCAN+rVV10 in VASP. The learned potential PET-MAD ranked its faces and endings, and with D3 chose the arrangement, and but for magnetic metals and some other magnets set the film's thinning and inner displacements and each slab's far face, which DFT holds as they are. r²SCAN+rVV10 in our DFT code (PAW, 480 eV, dipole correction) relaxed up to 6 Å on each side of the interface, and the same atoms of each slab alone, for up to three pairs of endings. The values are those of the pair with the highest work of separation less the cost of its two cuts, which is the potential's less what the bare slabs gain in DFT.", "check_against_measurements": {"summary": "The works were compared with published values for 30 pairs. The 6 pairs of solid elements, whose values rest on estimated surface energies, were 0.27 J/m² off (root mean square), but the 24 of a metal on a carbide, nitride or boride, mostly measured as liquid drops and then raised by 28% (the median by which the solid metals' calculated surface energies exceed their liquids' measured surface tensions), were 1.3 J/m² too high on average, and their differences hardly beat predicting none (1.15 against 1.26 J/m²). The work functions of 41 faces, nearly all of elements, were 0.31 eV off, and 0.11 eV too low on average. Works between other compounds, and the distance, are unchecked. About a fifth of the library was added after this comparison: most of its magnets, ordered alloys and semimetals, every crystal of over 24 atoms, and those with Pr, Nd or a noble gas.", "properties": {"work of separation": {"bar": "missed, with an error in a change of 1.18 J/m², against a bar of 0.45 and 1.44 for predicting no change", "least_change_taken_as_resolved": "1.45 J/m²"}, "contact potential": {"bar": "missed, with an error in a change of 0.41 eV, against a bar of 0.30 and 0.82 for predicting no change", "least_change_taken_as_resolved": "0.45 eV"}}}, "warnings": ["Nothing tests how far the two crystals would react in time, or whether this interface could be grown. Other faces, endings or oxygen contents can give very different values."], "substrate": {"formula": "TiB2", "space_group": "P6/mmm", "lattice_lengths_A": [3.026, 3.026, 3.219], "face": "(0001)", "cells_in_the_ending": 1, "outer_planes_before_relaxing": "Ti, B₂ at 1.6 Å", "on_the_relaxed_bare_face": "each element's outermost atom lies at a depth of 0.0 Å for Ti and 1.5 Å for B", "bare_work_function_eV": 4.88}, "film": {"formula": "PtIn2", "space_group": "Fm-3m", "lattice_lengths_A": [6.387, 6.387, 6.387], "face": "(111)", "cells_in_the_ending": 1, "outer_planes_before_relaxing": "In, Pt at 0.9 Å, In at 1.8 Å", "on_the_relaxed_bare_face": "each element's outermost atom lies at a depth of 0.0 Å for In and 0.9 Å for Pt", "note": "The lattice lengths are the unstrained crystal's, and the bare levels the strained film's.", "bare_work_function_eV": 4.25}, "fit": "4 cells of PtIn₂(111) on 9 of TiB₂(0001), with [1-10] along [11-20], in 71.4 Å² and 156 atoms; the film is strained by +0.5% and +0.5% in the plane and −0.5% along its normal", "values": {"work_of_separation_J_per_m2": 3.03, "shortest_distance_across_A": 2.71, "contact_potential_eV": -0.63}, "standard_errors": {}, "definitions": {"work_of_separation_J_per_m2": "The energy to part the interface into two relaxed slabs, with the film still strained.", "shortest_distance_across_A": "The shortest distance between an atom of the substrate and one of the film.", "contact_potential_eV": "The film's work function less the substrate's, on the bare faces that join."}, "search": ["the learned potential PET-MAD, with D3's dispersion, relaxed 32 placings of 2 pairs of endings, and has a work of separation of 3.32 J/m² for this one", "TiB₂ ends, before relaxing and in one cell of its face, in Ti, B₂ at 1.6 Å", "PtIn₂ ends, before relaxing and in one cell of its face, in In, Pt at 0.9 Å, In at 1.8 Å"], "other_endings": ["in the same DFT with TiB₂ ending in B₂, Ti at 1.6 Å, which ranks 0.59 J/m² behind: contact potential −1.99 eV and work of separation 2.40 J/m², with a bare work function of 6.24 eV for TiB₂ and In–B nearest across (its joined cell's furthest atom, of Pt, moved 0.35 Å)"], "bonding": "shortest distance across 2.71 Å (In–Ti, the film's atom first); contacts within 1.17 times their covalent radii and 0.7 Å of both atoms' shortest: In–Ti 19.6 per nm² at 2.71–3.50 Å, Pt–Ti 14.0 per nm² at 2.74–3.43 Å", "structure": {"cell_A": [[9.079, 0.0, 0.0], [-4.54, 7.863, 0.0], [0.0, 0.0, 40.32]], "symbols": "B B Ti B B Ti B B Ti B B Ti B B Ti B B Ti B B Ti B B Ti B B Ti B B Ti B B Ti B B Ti B B Ti B B Ti B B Ti B B Ti B B Ti B B Ti B B Ti B B Ti B B Ti B B Ti B B Ti B B Ti B B Ti B B Ti B B Ti B B Ti B B Ti B B Ti B B Ti B B Ti B B Ti B B Ti B B Ti B B Ti In Pt In In Pt In In Pt In In Pt In In Pt In In Pt In In Pt In In Pt In In Pt In In Pt In In Pt In In Pt In In Pt In In Pt In In Pt In In Pt In", "substrate_atoms": 108, "positions_from_the_learned_potential_A": [[-0.0, 1.74, 7.29], [1.51, 0.87, 7.29], [4.54, 7.86, 8.78], [-0.0, 1.75, 10.42], [1.51, 0.87, 10.42], [0.0, 0.0, 12.02], [-0.0, 1.75, 13.63], [1.51, 0.87, 13.63], [-4.53, 7.86, 15.23], [0.0, 1.75, 16.78], [1.53, 0.87, 16.84], [-0.02, 0.05, 18.35], [-1.51, 4.37, 7.29], [-0.0, 3.49, 7.29], [7.56, 2.62, 8.78], [-1.51, 4.37, 10.42], [-0.0, 3.49, 10.42], [-1.51, 2.62, 12.02], [-1.51, 4.37, 13.63], [-0.0, 3.49, 13.63], [-1.51, 2.62, 15.21], [-1.51, 4.37, 16.78], [0.01, 3.5, 16.79], [-1.51, 2.62, 18.27], [-3.03, 6.99, 7.29], [-1.52, 6.11, 7.29], [6.05, 5.24, 8.78], [-3.03, 6.99, 10.42], [-1.51, 6.11, 10.42], [-3.03, 5.24, 12.02], [-3.03, 6.99, 13.63], [-1.51, 6.12, 13.63], [-3.03, 5.25, 15.23], [-3.02, 6.99, 16.85], [-1.51, 6.13, 16.84], [-2.99, 5.2, 18.35], [3.03, 1.74, 7.29], [4.54, 0.87, 7.29], [-1.51, 7.86, 8.78], [3.03, 1.75, 10.42], [4.54, 0.87, 10.42], [3.03, -0.0, 12.02], [3.03, 1.75, 13.63], [4.54, 0.87, 13.63], [-1.51, 7.86, 15.24], [3.03, 1.74, 16.85], [4.53, 0.87, 16.84], [3.03, 0.0, 18.57], [1.51, 4.37, 7.29], [3.02, 3.49, 7.29], [1.51, 2.62, 8.78], [1.51, 4.37, 10.42], [3.03, 3.49, 10.42], [1.51, 2.62, 12.02], [1.51, 4.37, 13.63], [3.03, 3.49, 13.63], [1.52, 2.62, 15.23], [1.52, 4.37, 16.84], [3.03, 3.5, 16.84], [1.46, 2.61, 18.35], [-0.0, 6.99, 7.29], [1.51, 6.11, 7.29], [-0.0, 5.24, 8.78], [-0.0, 6.99, 10.42], [1.51, 6.11, 10.42], [-0.0, 5.24, 12.02], [-0.0, 6.99, 13.63], [1.51, 6.12, 13.63], [0.0, 5.25, 15.23], [-0.0, 6.99, 16.86], [1.52, 6.12, 16.84], [-0.03, 5.2, 18.35], [6.05, 1.74, 7.29], [7.56, 0.87, 7.29], [1.51, 7.86, 8.78], [6.05, 1.75, 10.42], [7.57, 0.87, 10.42], [6.05, -0.0, 12.02], [6.05, 1.75, 13.63], [7.57, 0.87, 13.63], [1.51, 7.86, 15.23], [6.05, 1.75, 16.79], [7.57, 0.87, 16.79], [6.07, 0.05, 18.35], [4.54, 4.37, 7.29], [6.05, 3.49, 7.29], [4.54, 2.62, 8.78], [4.54, 4.37, 10.42], [6.05, 3.49, 10.42], [4.54, 2.62, 12.02], [4.54, 4.37, 13.63], [6.05, 3.49, 13.63], [4.53, 2.62, 15.23], [4.53, 4.37, 16.84], [6.05, 3.5, 16.79], [4.6, 2.61, 18.35], [3.03, 6.99, 7.29], [4.54, 6.11, 7.29], [3.02, 5.24, 8.78], [3.03, 6.99, 10.42], [4.54, 6.11, 10.42], [3.03, 5.24, 12.02], [3.03, 6.99, 13.63], [4.54, 6.12, 13.63], [3.03, 5.24, 15.24], [3.03, 6.98, 16.84], [4.54, 6.11, 16.84], [3.03, 5.24, 18.48], [3.03, 7.85, 33.03], [5.3, 1.3, 32.22], [0.76, 6.54, 31.31], [5.3, 1.3, 29.46], [0.75, 6.54, 28.56], [3.02, 7.85, 27.65], [0.75, 6.54, 25.8], [7.56, 0.03, 24.94], [5.27, 1.29, 23.88], [7.57, 0.01, 22.23], [5.26, 1.28, 20.72], [0.92, 6.45, 20.61], [-1.51, 7.85, 33.03], [0.76, 1.3, 32.22], [5.3, 6.54, 31.31], [0.76, 1.3, 29.46], [5.29, 6.54, 28.56], [-1.52, 7.85, 27.65], [5.29, 6.54, 25.8], [-1.52, 7.85, 24.83], [0.78, 1.29, 23.88], [-1.52, 7.85, 22.0], [0.79, 1.29, 20.7], [5.12, 6.45, 20.61], [5.3, 3.92, 33.03], [3.03, 5.23, 32.22], [3.03, 2.61, 31.31], [3.03, 5.23, 29.46], [3.02, 2.61, 28.56], [5.29, 3.92, 27.65], [3.02, 2.61, 25.8], [5.33, 3.89, 24.93], [3.02, 5.23, 24.31], [5.31, 3.91, 22.22], [3.02, 5.23, 21.69], [3.02, 2.81, 20.61], [0.76, 3.92, 33.03], [-1.51, 5.23, 32.22], [7.57, 2.61, 31.31], [-1.51, 5.23, 29.46], [7.56, 2.61, 28.56], [0.75, 3.92, 27.65], [7.56, 2.61, 25.8], [0.71, 3.9, 24.93], [-1.52, 5.26, 23.87], [0.73, 3.91, 22.22], [-1.51, 5.26, 20.71], [7.56, 2.6, 20.99]], "relaxed_positions_A": [[-0.0, 1.74, 7.29], [1.51, 0.87, 7.29], [4.54, 7.86, 8.78], [-0.0, 1.75, 10.42], [1.51, 0.87, 10.42], [0.0, 0.0, 12.02], [0.0, 1.75, 13.63], [1.51, 0.87, 13.63], [-4.54, 7.86, 15.24], [0.0, 1.75, 16.81], [1.52, 0.87, 16.86], [-0.01, 0.06, 18.36], [-1.51, 4.37, 7.29], [-0.0, 3.49, 7.29], [7.56, 2.62, 8.78], [-1.51, 4.37, 10.42], [-0.0, 3.49, 10.42], [-1.51, 2.62, 12.02], [-1.51, 4.37, 13.63], [0.0, 3.49, 13.63], [-1.51, 2.62, 15.23], [-1.51, 4.37, 16.83], [0.0, 3.5, 16.82], [-1.5, 2.61, 18.33], [-3.03, 6.99, 7.29], [-1.52, 6.11, 7.29], [6.05, 5.24, 8.78], [-3.03, 6.99, 10.42], [-1.51, 6.11, 10.42], [-3.03, 5.24, 12.02], [-3.03, 6.99, 13.63], [-1.51, 6.12, 13.63], [-3.03, 5.25, 15.24], [-3.02, 6.99, 16.88], [-1.51, 6.13, 16.87], [-2.99, 5.21, 18.39], [3.03, 1.74, 7.29], [4.54, 0.87, 7.29], [-1.51, 7.86, 8.78], [3.03, 1.75, 10.42], [4.54, 0.87, 10.42], [3.03, 0.0, 12.02], [3.03, 1.75, 13.63], [4.54, 0.87, 13.63], [-1.51, 7.86, 15.25], [3.03, 1.74, 16.88], [4.53, 0.87, 16.87], [3.03, -0.0, 18.56], [1.51, 4.37, 7.29], [3.02, 3.49, 7.29], [1.51, 2.62, 8.78], [1.51, 4.37, 10.42], [3.03, 3.49, 10.42], [1.51, 2.62, 12.02], [1.51, 4.37, 13.63], [3.03, 3.49, 13.63], [1.52, 2.62, 15.24], [1.52, 4.37, 16.87], [3.03, 3.49, 16.87], [1.46, 2.6, 18.36], [-0.0, 6.99, 7.29], [1.51, 6.11, 7.29], [-0.0, 5.24, 8.78], [-0.0, 6.99, 10.42], [1.51, 6.11, 10.42], [0.0, 5.24, 12.02], [0.0, 6.99, 13.63], [1.51, 6.12, 13.63], [0.0, 5.25, 15.24], [0.0, 6.99, 16.89], [1.51, 6.11, 16.87], [-0.03, 5.2, 18.38], [6.05, 1.74, 7.29], [7.56, 0.87, 7.29], [1.51, 7.86, 8.78], [6.05, 1.75, 10.42], [7.57, 0.87, 10.42], [6.05, 0.0, 12.02], [6.05, 1.75, 13.63], [7.57, 0.87, 13.63], [1.51, 7.86, 15.24], [6.05, 1.75, 16.83], [7.56, 0.87, 16.83], [6.07, 0.05, 18.38], [4.54, 4.37, 7.29], [6.05, 3.49, 7.29], [4.54, 2.62, 8.78], [4.54, 4.37, 10.42], [6.05, 3.49, 10.42], [4.54, 2.62, 12.02], [4.54, 4.37, 13.63], [6.05, 3.49, 13.63], [4.54, 2.62, 15.24], [4.54, 4.37, 16.87], [6.05, 3.5, 16.84], [4.59, 2.6, 18.39], [3.03, 6.99, 7.29], [4.54, 6.11, 7.29], [3.02, 5.24, 8.78], [3.03, 6.99, 10.42], [4.54, 6.11, 10.42], [3.03, 5.24, 12.02], [3.03, 6.99, 13.63], [4.54, 6.12, 13.63], [3.03, 5.24, 15.25], [3.03, 6.98, 16.87], [4.54, 6.11, 16.87], [3.03, 5.24, 18.46], [3.0, 7.88, 32.98], [5.27, 1.32, 32.17], [0.73, 6.57, 31.26], [5.27, 1.32, 29.41], [0.73, 6.56, 28.51], [3.0, 7.87, 27.6], [0.73, 6.56, 25.75], [7.53, 0.03, 24.87], [5.24, 1.33, 23.85], [7.5, 0.02, 22.16], [5.25, 1.35, 20.75], [0.72, 6.57, 20.64], [-1.54, 7.88, 32.98], [0.73, 1.32, 32.17], [5.27, 6.57, 31.26], [0.73, 1.32, 29.41], [5.27, 6.56, 28.51], [-1.54, 7.87, 27.6], [5.27, 6.56, 25.75], [-1.55, 7.88, 24.8], [0.71, 1.33, 23.83], [-1.61, 7.91, 22.06], [0.68, 1.35, 20.67], [5.18, 6.54, 20.64], [5.27, 3.94, 32.98], [3.0, 5.25, 32.17], [3.0, 2.63, 31.26], [3.0, 5.26, 29.41], [3.0, 2.63, 28.51], [5.27, 3.94, 27.6], [3.0, 2.63, 25.75], [5.28, 3.94, 24.88], [2.99, 5.26, 24.06], [5.2, 3.98, 22.17], [2.94, 5.29, 21.29], [2.98, 2.72, 20.64], [0.73, 3.94, 32.98], [-1.54, 5.25, 32.17], [7.54, 2.63, 31.26], [-1.54, 5.26, 29.41], [7.54, 2.63, 28.51], [0.73, 3.94, 27.6], [7.54, 2.63, 25.75], [0.71, 3.94, 24.87], [-1.56, 5.27, 23.85], [0.7, 3.98, 22.16], [-1.58, 5.26, 20.74], [7.5, 2.65, 21.04]], "largest_force_eV_per_A": 0.07}, "run_times": ["structure search with the learned potential PET-MAD and D3 (156 atoms): 260 s on 16 vCPUs (AMD EPYC).", "r²SCAN+rVV10 relaxation of a slab in our DFT code, 5 runs (48 to 156 atoms): 31 to 379 s each on 16 vCPUs (AMD EPYC).", "r²SCAN+rVV10 single point of a slab in our DFT code, 5 runs (48 to 156 atoms): 57 to 300 s each on 16 vCPUs (AMD EPYC, Intel Xeon)."]}